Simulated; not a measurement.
{"formula": "KH", "space_group": "Fm-3m", "property": "relaxed structure and ground state", "method": {"name": "r²SCANh", "program": "dft", "in_general": "The crystal is relaxed with density functional theory in a plane-wave PAW code, using r²SCANh, a hybrid of r²SCAN with a tenth of exact exchange, with spin. DFT starts from a learned potential's guess (PET-MAD or PET-OMat) where that lies near the starting structure, and from the starting structure too where the guess goes far. A few collinear magnetic orders are tried wherever a moment survives, and the relaxation keeps the starting symmetry unless such an order lowers it. All this is at 0 K, for perfectly ordered crystals, without zero-point energy, spin–orbit coupling, a Hubbard U or long-range dispersion forces. Here r²SCAN relaxes each crystal first and searches its magnetic orders. r²SCANh then relaxes it again on a coarser k-mesh, and its energy is corrected to the usual mesh by the change that r²SCAN shows between the two. That leaves an error of about 2 meV per atom in an insulator, and up to 20 in a metal. Where both functionals give a crystal no moments and a gap of over 0.15 eV, and r²SCAN shows that the coarser mesh displaces its structure, that is corrected in the same way."}, "values": {"volume_Å3_per_atom": 22.64, "density_g_per_cm3": 1.47, "formation_energy_eV_per_atom": -0.294, "band_gap_eV": 4.51, "least_direct_gap_eV": 4.51, "magnetic_order": "none"}, "structure": {"cell": {"a": 5.658}, "sites": [["K", "4a", 0, 0, 0], ["H", "4b", 0.5, 0.5, 0.5]], "relaxed_in": "r²SCANh", "starting_structure": "a measured one from the Crystallography Open Database", "before_relaxation": {"space_group": "Fm-3m", "cell": {"a": 5.7}, "sites": [["K", "4a", 0, 0, 0], ["H", "4b", 0.5, 0.5, 0.5]]}}, "measured": ["Measured at an unlisted temperature: a = 5.700 Å (Wyckoff, Crystal Structures, volume 1, 1963; COD 9008653). The relaxed volume is 2.2% smaller."], "notes_on_the_results": {"notes": ["Relaxed KH: space group Fm-3m, 2 atoms in the primitive cell, 22.64 Å³ per atom, 1.47 g/cm³", "Neighbours: K has 6 H at 2.83 Å [KH₆ octahedron]. H has 6 K at 2.83 Å.", "Formation energy: −0.294 eV per atom, from bcc K (space group Im-3m) and H₂ molecules.", "Magnetism: no moments.", "r²SCAN had relaxed the crystal to 22.64 Å³ per atom.", "Band gap (r²SCANh): 4.51 eV, direct, at L. On this structure r²SCAN's gap is 3.88 eV, and direct."]}, "run_times": {"this_calculation": ["r²SCAN single point, 3 runs (2 atoms): from 2 s (9×9×9 k-mesh) to 3 s (6×6×6 k-mesh, spin-polarised) on 4 vCPUs (AMD EPYC), summing to 7 s.", "r²SCAN relaxation, 2 runs (2 atoms): 3 s (9×9×9 k-mesh, 2 steps) and 4 s (6×6×6 k-mesh, 4 steps) on 4 vCPUs (AMD EPYC).", "r²SCANh relaxation (2 atoms, 4×4×4 k-mesh, 2 steps): 3 s on 16 vCPUs (AMD EPYC).", "r²SCAN single point with band energies, 2 runs (2 atoms, 6×6×6 k-mesh): 3 s (bands at 3 k-points) and 4 s (bands at 53 k-points) on 4 vCPUs.", "r²SCANh single point with band energies (2 atoms, 5×5×5 k-mesh, bands at 1 k-point): 5 s on 16 vCPUs (AMD EPYC).", "Together these used 3.5 vCPU-minutes."]}}